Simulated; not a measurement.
{"formula": "Sr2Pt4SnBi3", "space_group": "P-4m2", "property": "plasma frequency and Fermi velocity", "method": {"name": "r²SCAN+rVV10", "program": "The DFT code and BoltzTraP2 26.3.1", "known_error": "In our tests on 28 metals, its plasma frequencies missed the measured ones by 13% in the median and were mostly too high, most of all in the magnets Fe and FeSn, at 1.7 and 2.6 times the measured."}, "notes": ["BoltzTraP2 interpolated the bands from 228 irreducible k-points. The sums over the Fermi surface are at 300 K, without spin–orbit coupling. The plasma frequency is Drude's, unscreened. All electrons are taken to have one mean free path λ, which isn't calculated. Correlations that make electrons heavier are left out."], "structure": {"cell": {"a": 4.812, "c": 10.664}, "sites": [["Sr", "2g", 0, 0.5, 0.2391], ["Pt", "1a", 0, 0, 0], ["Pt", "1b", 0.5, 0.5, 0], ["Pt", "2g", 0, 0.5, 0.6199], ["Sn", "1c", 0.5, 0.5, 0.5], ["Bi", "1d", 0, 0, 0.5], ["Bi", "2g", 0, 0.5, 0.8738]], "relaxed_in": "r²SCAN+rVV10", "starting_structure": "a calculated one from the Alexandria database"}, "values": {"plasma_frequency_eV": 4.08, "rms_fermi_velocity_1e5_m_per_s": 5.33, "resistivity_times_mean_free_path_1e-16_ohm_m2": 17.2, "lowest_plasma_frequency_eV": 2.34, "highest_plasma_frequency_eV": 4.72, "resistivity_times_mean_free_path_along_best_axis_1e-16_ohm_m2": 13.4, "resistivity_times_mean_free_path_along_worst_axis_1e-16_ohm_m2": 40.2}, "ground_state": {"method": "r²SCAN+rVV10", "program": "dft", "energy_above_hull_meV_per_atom": 66, "magnetic_order": "none"}, "notes_on_the_results": {"notes": ["The plasma frequency is 4.72 eV in the ab plane and 2.34 along c, with a root mean square of 4.08. On their own k-mesh, these sums have 0.55 states per eV and atom at the Fermi level.", "The resistivity times λ is 13.4 × 10⁻¹⁶ Ω m² in the ab plane and 40.2 along c, with a harmonic mean of 17.2."]}, "run_times": {"this_property": ["r²SCAN+rVV10 single point with band energies, 5 runs (10 atoms, 192 k-points): from 7 s (bands at 40 k-points) to 29 s (bands at 320 k-points) on 16 vCPUs (AMD EPYC), summing to 91 s.", "BoltzTraP2, band interpolation and Boltzmann transport, 3 runs (10 atoms): from 4 s (5 bands, 40 irreducible k-points) to 5 s (6 bands, 93 irreducible k-points) on 4 vCPUs (AMD EPYC), summing to 13 s.", "Together these used 25 vCPU-minutes."]}}